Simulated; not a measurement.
{"material": "amorphous SiO₂/largely crystalline HfO₂ with an oxide layer of Ho, at 3.6×10¹⁴ cations/cm²", "family": "thinner and thicker dipole layers between amorphous silica and largely crystalline hafnia", "design": {"dopant": "Ho", "codopant": null, "share": 50, "cations": 4}, "added_cations_1e14_per_cm2": {"Ho": 3.63}, "method": "Learned potentials made this structure. NEP89 quenched the two films, and PET-MAD relaxed them, and then, with every mass set to 25 u, melted the middle of the stack at 5000 K, held it at 3200 K for 4.5 ps, cooled it to 1400 K in 9 ps and then to 100 K, and relaxed it. r²SCAN in our DFT code at 500 eV (PAW, Γ point, dipole correction) then relaxed it for up to 12 steps, towards 0.12 eV/Å. Atoms tagged 0 stayed where the potentials put them, and those tagged 2 moved as one body. The undoped stacks' and crystalline oxides' values were calculated beforehand in our DFT code, with the same PAW files. A threshold shift is the vacuum step of a blank, which is the same stack with a layer of HfO₂, less this stack's. The learned potential is poor for open 4f shells, so it melted Y in place of Ho, and only the DFT relaxation tells the two apart. There Ho is trivalent, with its 4f electrons held in the core, so their levels are left out of the gap. The blank's layer has as many cations as this one. What HSE06 adds to the blank is taken from a blank with eight. No cell was tested for whether bonds still join the silica to the hafnia.", "check_against_measurements": "At this dose the method failed its check. With La, Al and Y, mean shifts from the blank were 0.165 V off, where predicting no shift gives 0.166, though the three came out in the measured order. From the stack with no layer, which wasn't the check's zero, they were 0.05 V off. The measured values were interpolated or scaled from other doses, and the other elements and quantities are unchecked at this one. No measured shift was compared for Ho.", "limits": "There is no silicon channel, gate metal or fixed charge, and the layer was put at the interface by hand. The potentials have no explicit long-range electrostatics. PET-MAD's energies favour large dipoles more than r²SCAN's do, so it probably exaggerates differences between layers. The slab's free faces can set its gap. The melt's height is fixed by an assumed volume for each oxide, which the added thickness mostly repeats.", "note": "This is one small glass. Its step scatters from glass to glass by 0.6 to 1.2 V, depending on the layer, so only the mean of many is a prediction. A state's shares are as our DFT code divides it among the atoms, and another division would give other shares.", "caution": "Some of these results are doubtful; see the notes after them.", "zero_of_the_shifts": "The blank only adds HfO₂ to HfO₂, which should shift nothing, yet its vacuum step lies 0.21 ± 0.05 V from that of the stack with no layer, for an unknown cause. So the zero of these shifts is unsure by about that much, and those from the blank were mostly more negative than the measured ones. This layer's mean shift is negative from the blank and positive from the stack with no layer, so the calculation doesn't show which way it moves a threshold.", "threshold_shift_of_all_cells_V": {"mean": -0.063, "standard_error": 0.062, "cells": 128, "mean_from_the_stack_with_no_layer": 0.15}, "r2SCAN": {"vacuum_step_hafnia_less_silica_eV": -0.948, "slab_gap_eV": 4.278, "highest_filled_state_shares": {"O": 0.95, "Si": 0.0, "Hf": 0.04, "Ho": 0.0}, "lowest_empty_state_shares": {"O": 0.37, "Si": 0.0, "Hf": 0.63, "Ho": 0.0}, "threshold_shift_V": -1.132, "largest_force_left_eV_per_angstrom": 0.369, "dopants": {"Ho": {"effective_coordination_number": 4.23, "oxygen_bond_angstrom": 2.201, "share_of_its_oxygens_on_Si": 0.53, "share_of_its_oxygens_on_Hf": 0.59}}, "Si_O_Si_bridges": 40, "oxygens_on_one_Si": 16, "O_O_bonds": 0}, "structure_from_the_learned_potentials": {"cell_angstrom": [10.5, 10.5, 28.0], "elements": "O O O O O Si O Si O O O O Si O Si O Si O Si O O O O Si O Si Si Si O Si O O O Si O Si Si O Si Si O O Si O O Si O Si O O O O O O O Si Si O O O O Si O O O O O O Si O O Si O Hf O O O O Hf Hf O O Hf O O Hf O O Hf O Hf O O O O O Hf O Hf O O O O O O O Hf O O O Hf Hf Hf O O Hf O Hf Hf O O O Hf Hf Hf O O O O O O Hf Hf Hf O O Hf O O O O O O Hf Ho Ho O O O Ho Ho O O O", "tags": "0001011101010110011000000001011011100000001011011100110001011111101111011222212112112211212122221211222212212112211212122211112221121112111112121111111111", "positions_angstrom": [[1.98, 3.914, 7.978], [7.871, 2.614, 8.096], [5.545, 5.747, 6.6], [5.928, 8.132, 10.885], [4.013, 0.08, 6.02], [2.791, 2.491, 12.988], [9.912, 6.222, 11.818], [1.997, 4.67, 11.343], [9.98, 6.447, 5.218], [8.091, 2.999, 13.763], [4.756, 4.007, 8.368], [6.432, 0.917, 11.722], [0.583, 4.335, 8.708], [7.782, 9.552, 9.948], [2.843, 8.844, 11.591], [0.914, 9.46, 8.958], [7.845, 2.907, 6.481], [1.662, 3.223, 12.002], [3.969, 0.015, 9.163], [8.814, 4.104, 5.96], [8.344, 1.584, 5.646], [6.611, 7.559, 8.277], [1.002, 4.284, 5.564], [5.262, 9.753, 6.636], [1.362, 9.98, 6.444], [8.335, 0.04, 6.168], [10.143, 5.045, 6.059], [7.861, 0.29, 11.04], [5.351, 8.254, 6.013], [8.747, 9.17, 15.93], [3.495, 3.721, 13.895], [2.798, 0.661, 8.272], [3.258, 9.933, 10.46], [7.076, 8.061, 9.753], [3.925, 1.811, 12.052], [9.176, 7.733, 5.857], [5.084, 4.227, 6.798], [10.095, 8.07, 7.153], [2.203, 3.553, 6.39], [0.196, 9.522, 7.509], [6.27, 3.27, 6.23], [4.989, 9.603, 8.223], [5.204, 1.818, 11.105], [9.394, 0.018, 7.423], [8.532, 1.584, 10.348], [4.84, 4.368, 9.919], [2.123, 1.965, 6.085], [7.623, 4.568, 13.921], [8.514, 10.466, 12.452], [5.455, 5.839, 10.075], [6.756, 10.362, 6.507], [8.835, 9.25, 5.239], [3.373, 4.427, 10.553], [3.569, 9.207, 12.954], [10.26, 2.956, 8.88], [2.582, 0.539, 6.672], [6.294, 7.138, 6.73], [4.94, 1.207, 9.651], [7.734, 7.048, 6.049], [8.69, 5.413, 14.852], [8.553, 4.323, 10.201], [8.537, 5.632, 11.204], [4.836, 6.277, 12.6], [3.388, 7.472, 10.799], [2.092, 1.557, 14.059], [10.331, 5.324, 7.661], [5.727, 3.32, 10.787], [0.973, 5.16, 10.075], [8.738, 2.878, 9.432], [6.126, 4.615, 14.536], [3.7, 4.014, 5.982], [4.872, 6.919, 11.153], [6.553, 2.763, 16.734], [1.784, 7.277, 21.254], [5.282, 0.594, 22.782], [0.034, 0.908, 20.955], [5.281, 3.402, 22.72], [1.763, 2.106, 19.157], [8.785, 2.027, 21.249], [5.104, 3.113, 15.454], [9.323, 4.676, 17.908], [1.782, 0.595, 22.777], [3.362, 1.39, 18.26], [5.595, 1.526, 14.392], [5.286, 8.655, 22.728], [5.285, 7.278, 21.258], [8.851, 2.134, 19.148], [3.489, 2.41, 16.595], [3.535, 9.943, 22.353], [1.793, 7.357, 19.098], [0.036, 9.945, 22.351], [1.17, 5.22, 15.145], [3.534, 0.909, 20.962], [8.785, 5.842, 22.779], [5.28, 5.841, 22.781], [7.038, 8.686, 20.776], [3.579, 5.89, 14.05], [0.034, 6.161, 20.96], [0.157, 8.608, 18.612], [6.954, 0.058, 18.218], [1.783, 5.841, 22.775], [3.534, 6.162, 20.959], [1.78, 3.402, 22.714], [7.034, 6.162, 20.966], [2.066, 5.751, 12.527], [3.528, 3.431, 20.764], [0.032, 4.691, 22.344], [3.975, 5.209, 16.055], [0.034, 8.682, 20.773], [6.82, 5.702, 17.308], [0.051, 3.214, 18.494], [3.53, 4.691, 22.346], [5.283, 2.027, 21.252], [8.813, 7.647, 19.128], [5.37, 7.797, 18.729], [7.035, 9.944, 22.358], [5.099, 1.944, 19.117], [1.783, 2.026, 21.246], [7.456, 1.124, 13.835], [1.787, 8.653, 22.723], [8.783, 3.403, 22.718], [0.029, 3.432, 20.761], [5.229, 6.646, 16.723], [7.183, 8.709, 18.599], [3.337, 8.715, 18.668], [3.966, 10.152, 17.352], [7.032, 3.436, 20.766], [7.034, 0.912, 20.968], [8.786, 8.654, 22.731], [0.074, 7.1, 17.138], [1.741, 9.92, 18.611], [7.032, 4.692, 22.35], [8.678, 6.065, 16.792], [7.011, 1.983, 18.434], [9.526, 9.608, 17.302], [8.789, 0.596, 22.779], [1.792, 6.122, 16.85], [5.013, 7.52, 14.996], [3.344, 7.516, 17.087], [0.108, 2.229, 16.836], [1.6, 4.422, 17.71], [3.543, 8.685, 20.772], [2.313, 7.404, 14.707], [8.785, 7.281, 21.259], [3.6, 9.152, 15.059], [0.254, 7.71, 10.141], [8.253, 6.974, 10.204], [8.034, 10.466, 15.279], [7.578, 8.121, 16.631], [1.528, 3.069, 15.632], [0.298, 6.853, 13.793], [9.564, 8.263, 14.887], [1.244, 8.515, 11.779], [7.57, 5.282, 12.432]]}, "structure_after_r2SCAN": {"cell_angstrom": [10.5, 10.5, 28.0], "elements": "O O O O O Si O Si O O O O Si O Si O Si O Si O O O O Si O Si Si Si O Si O O O Si O Si Si O Si Si O O Si O O Si O Si O O O O O O O Si Si O O O O Si O O O O O O Si O O Si O Hf O O O O Hf Hf O O Hf O O Hf O O Hf O Hf O O O O O Hf O Hf O O O O O O O Hf O O O Hf Hf Hf O O Hf O Hf Hf O O O Hf Hf Hf O O O O O O Hf Hf Hf O O Hf O O O O O O Hf Ho Ho O O O Ho Ho O O O", "tags": "0001011101010110011000000001011011100000001011011100110001011111101111011222212112112211212122221211222212212112211212122211112221121112111112121111111111", "positions_angstrom": [[1.98, 3.914, 7.978], [7.871, 2.614, 8.096], [5.545, 5.747, 6.6], [5.928, 8.073, 10.926], [4.013, 0.08, 6.02], [2.751, 2.378, 12.814], [9.913, 6.202, 11.839], [1.971, 4.629, 11.291], [9.98, 6.447, 5.218], [8.074, 2.858, 13.738], [4.756, 4.007, 8.368], [6.434, 0.869, 11.671], [0.583, 4.335, 8.708], [7.76, 9.512, 9.942], [2.868, 8.84, 11.547], [0.914, 9.46, 8.958], [7.845, 2.907, 6.481], [1.623, 3.158, 11.876], [3.996, 0.037, 9.143], [8.814, 4.104, 5.96], [8.344, 1.584, 5.646], [6.611, 7.559, 8.277], [1.002, 4.284, 5.564], [5.262, 9.753, 6.636], [1.362, 9.98, 6.444], [8.335, 0.04, 6.168], [10.143, 5.045, 6.059], [7.87, 0.258, 11.012], [5.351, 8.254, 6.013], [8.404, 8.781, 15.786], [3.471, 3.555, 13.773], [2.798, 0.661, 8.272], [3.356, 9.937, 10.458], [7.063, 8.019, 9.776], [3.89, 1.743, 11.876], [9.176, 7.733, 5.857], [5.084, 4.227, 6.798], [10.095, 8.07, 7.153], [2.203, 3.553, 6.39], [0.196, 9.522, 7.509], [6.27, 3.27, 6.23], [4.989, 9.603, 8.223], [5.235, 1.795, 11.036], [9.394, 0.018, 7.423], [8.534, 1.553, 10.32], [4.838, 4.357, 9.918], [2.123, 1.965, 6.085], [7.65, 4.43, 13.926], [8.527, 10.45, 12.424], [5.452, 5.827, 10.04], [6.756, 10.362, 6.507], [8.835, 9.25, 5.239], [3.358, 4.417, 10.518], [3.594, 9.107, 12.932], [10.26, 2.956, 8.88], [2.582, 0.539, 6.672], [6.294, 7.138, 6.73], [5.003, 1.229, 9.556], [7.734, 7.048, 6.049], [8.749, 5.171, 14.914], [8.555, 4.301, 10.213], [8.547, 5.603, 11.225], [4.746, 6.107, 12.519], [3.375, 7.456, 10.754], [2.025, 1.394, 13.814], [10.331, 5.324, 7.661], [5.732, 3.317, 10.79], [0.958, 5.177, 10.054], [8.742, 2.865, 9.432], [6.148, 4.541, 14.533], [3.7, 4.014, 5.982], [4.842, 6.871, 11.141], [6.558, 2.383, 16.522], [1.74, 6.685, 21.043], [5.238, 0.002, 22.57], [-0.01, 0.315, 20.744], [5.236, 2.809, 22.508], [1.717, 1.515, 18.945], [8.741, 1.434, 21.038], [5.091, 2.996, 15.321], [9.209, 4.08, 17.893], [1.738, 0.002, 22.566], [3.424, 1.193, 18.034], [5.532, 1.484, 14.159], [5.241, 8.062, 22.516], [5.241, 6.686, 21.047], [8.855, 1.502, 18.94], [3.477, 2.178, 16.372], [3.491, 9.35, 22.142], [1.751, 6.8, 18.894], [-0.009, 9.352, 22.14], [1.274, 4.892, 15.061], [3.489, 0.316, 20.75], [8.74, 5.249, 22.568], [5.235, 5.248, 22.57], [6.994, 8.094, 20.565], [3.484, 5.748, 13.984], [-0.011, 5.568, 20.748], [0.036, 8.014, 18.389], [6.739, -0.286, 18.019], [1.738, 5.248, 22.564], [3.489, 5.569, 20.748], [1.736, 2.809, 22.503], [6.989, 5.57, 20.755], [1.982, 5.682, 12.489], [3.483, 2.838, 20.553], [-0.013, 4.098, 22.132], [3.948, 4.967, 15.976], [-0.011, 8.089, 20.562], [6.685, 5.218, 17.262], [0.024, 2.607, 18.29], [3.486, 4.099, 22.134], [5.238, 1.434, 21.041], [8.676, 6.959, 18.866], [5.334, 7.471, 18.501], [6.991, 9.352, 22.146], [5.118, 1.612, 18.947], [1.738, 1.434, 21.034], [7.401, 0.984, 13.816], [1.743, 8.06, 22.512], [8.738, 2.81, 22.507], [-0.016, 2.84, 20.55], [5.298, 6.455, 16.58], [7.161, 8.403, 18.445], [3.222, 8.363, 18.503], [3.798, 9.895, 17.261], [6.988, 2.843, 20.555], [6.99, 0.319, 20.756], [8.741, 8.061, 22.52], [0.043, 6.6, 16.91], [1.488, 9.312, 18.323], [6.988, 4.099, 22.139], [8.585, 5.588, 16.981], [7.001, 1.64, 18.24], [9.09, 9.012, 17.302], [8.744, 0.003, 22.567], [1.868, 5.666, 16.841], [4.828, 7.282, 14.839], [3.335, 7.207, 16.945], [0.09, 1.771, 16.567], [1.538, 3.93, 17.596], [3.498, 8.092, 20.56], [2.153, 7.24, 14.625], [8.741, 6.688, 21.048], [3.443, 8.888, 14.994], [0.293, 7.704, 10.186], [8.237, 6.935, 10.228], [7.755, 10.148, 15.229], [7.195, 7.706, 16.431], [1.512, 2.747, 15.433], [0.155, 6.513, 13.947], [9.343, 8.011, 14.775], [1.271, 8.611, 11.703], [7.618, 5.209, 12.474]]}, "notes_on_the_results": {"known_limit": "Where our DFT code holds a lanthanide's 4f shell in the core, it uses pslibrary's PAW files with an added f projector. That projector was set by agreement with VASP, so a repeat in VASP isn't wholly independent. "}, "run_times": ["melt and quench of 2 cells with the learned potential PET-MAD, 64 runs (154 atoms): 1,901 to 5,498 s each on 4 vCPUs (AMD EPYC, Intel Xeon).", "r²SCAN relaxation in our DFT code, 128 runs (154 atoms): 103 to 530 s each on 16 vCPUs (AMD EPYC, Intel Xeon).", "HSE06 single point in our DFT code, 4 runs (154 atoms): 610 to 1,066 s each on 16 vCPUs (AMD EPYC, Intel Xeon)."]}